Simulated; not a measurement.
{"formula": "PdSO4", "space_group": "C2/c", "property": "phonon spectrum", "method": {"name": "harmonic phonons by finite displacements in r²SCAN", "program": "The DFT code for the forces and phonopy 4.13 for the interpolation, with our own scripts for the force constants and sums", "known_error": "In our tests of r²SCAN on insulators without moments, the highest optical frequency at Γ, without any longitudinal shift, was typically 1.3% from the measured one (91 crystals) and the entropy at 298 K 1.2% (62), with nine in ten within about 6 and 4%, but one soft polar mode was 30% too low."}, "notes": ["The force constants are from frozen waves at 9 distinct wavevectors, on a superlattice that is at least 12 Å across.", "The LO–TO splitting is from Born charges and ε∞ found by perturbation theory with r²SCAN.", "The optical frequencies at Γ are without the shift of the longitudinal modes.", "The sums over the modes are given whether or not the crystal survives to each temperature, and leave out anharmonicity and thermal expansion.", "An instability between the calculated wavevectors could be missed, as could a weak one to a uniform strain.", "The Debye temperature is that of a Debye spectrum with the same mean frequency, and can lie far from the usual one, which rests on the sound waves.", "Wavevectors q are in the reciprocal axes of the conventional cell.", "The remaining notes are on the crystal's structure and ground state.", "In our tests on compounds of Rh, Ir, Pd, Pt or Au with oxygen or a halogen, the gap in r²SCAN was typically 30 to 50% narrower than HSE06's, which may itself be too wide."], "caution": "Some of these results are doubtful; see the notes after them.", "structure": {"cell": {"a": 7.471, "b": 6.02, "c": 7.691, "beta": 99.67}, "sites": [["Pd", "4c", 0.25, 0.25, 0], ["S", "4e", 0, 0.0779, 0.25], ["O", "8f", 0.0135, 0.2173, 0.0932], ["O", "8f", 0.1682, 0.0577, 0.7856]], "relaxed_in": "r²SCAN", "starting_structure": "a calculated one from the Materials Project"}, "values": {"has_imaginary_modes": null, "highest_frequency_cm-1": 1160, "optical_frequencies_at_gamma_cm-1": [103, 115, 119, 142, 164, 174, 184, 219, 261, 265, 298, 341, 354, 369, 372, 383, 413, 528, 550, 595, 623, 626, 626, 662, 688, 970, 973, 1016, 1025, 1026, 1049, 1077, 1140], "highest_longitudinal_frequency_at_gamma_cm-1": 1154, "frequencies_at_zone_boundary_cm-1": {"q = (1/2, 1/2, 0)": [16, 69, 73, 95, 107, 152, 155, 176, 182, 186, 215, 232, 288, 289, 330, 340, 375, 378, 388, 392, 537, 538, 606, 611, 626, 644, 679, 681, 969, 970, 1022, 1029, 1045, 1072, 1106, 1150], "q = (0, 0, 1/2)": [35, 35, 78, 78, 103, 103, 163, 163, 173, 173, 230, 230, 307, 307, 336, 336, 376, 376, 397, 397, 539, 539, 609, 609, 630, 630, 677, 677, 972, 972, 1018, 1018, 1064, 1064, 1138, 1138], "q = (1/2, 1/2, 1/2)": [40, 69, 89, 92, 95, 148, 148, 174, 180, 198, 222, 250, 251, 303, 318, 346, 357, 370, 387, 421, 527, 548, 602, 617, 627, 643, 668, 690, 969, 971, 1016, 1039, 1047, 1060, 1111, 1152], "q = (1, 0, 0)": [48, 80, 103, 118, 141, 147, 151, 166, 196, 197, 226, 236, 239, 291, 311, 337, 358, 370, 391, 420, 524, 544, 610, 611, 631, 650, 672, 693, 968, 970, 1021, 1038, 1053, 1072, 1106, 1158], "q = (1, 0, 1/2)": [60, 60, 99, 99, 154, 154, 160, 160, 198, 198, 218, 218, 269, 269, 333, 333, 375, 375, 389, 389, 534, 534, 613, 613, 640, 640, 683, 683, 968, 968, 1036, 1036, 1053, 1053, 1134, 1134]}, "dispersion_cm-1": {"(ζ, 0, 0)": {"ζ = 0": [0, 0, 0, 103, 117, 119, 142, 164, 174, 185, 219, 261, 265, 298, 342, 354, 369, 383, 387, 413, 528, 550, 595, 626, 626, 626, 662, 703, 969, 973, 1016, 1025, 1026, 1077, 1140, 1154], "ζ = 1/2*": [58, 59, 70, 89, 134, 143, 147, 171, 184, 200, 207, 217, 282, 296, 313, 344, 376, 381, 392, 403, 536, 538, 608, 616, 620, 641, 678, 690, 969, 971, 1024, 1026, 1037, 1076, 1121, 1155], "ζ = 1": [48, 80, 103, 118, 141, 147, 151, 166, 196, 197, 226, 236, 239, 291, 311, 337, 358, 370, 391, 420, 524, 544, 610, 611, 631, 650, 672, 693, 968, 970, 1021, 1038, 1053, 1072, 1106, 1158]}, "(0, ζ, 0)": {"ζ = 0": [0, 0, 0, 103, 115, 119, 142, 164, 174, 184, 219, 265, 279, 298, 341, 354, 369, 372, 383, 413, 528, 557, 595, 623, 626, 626, 662, 688, 970, 973, 1025, 1026, 1049, 1077, 1116, 1140], "ζ = 1/2*": [51, 62, 67, 95, 119, 120, 144, 177, 190, 193, 213, 240, 280, 289, 335, 352, 368, 379, 383, 393, 531, 545, 612, 617, 623, 635, 677, 685, 968, 972, 1023, 1031, 1052, 1073, 1112, 1145], "ζ = 1": [48, 80, 103, 118, 141, 147, 151, 166, 196, 197, 226, 236, 239, 291, 311, 337, 358, 370, 391, 420, 524, 544, 610, 611, 631, 650, 672, 693, 968, 970, 1021, 1038, 1053, 1072, 1106, 1158]}, "(0, 0, ζ)": {"ζ = 0": [0, 0, 0, 103, 115, 119, 142, 164, 174, 189, 220, 261, 265, 298, 350, 354, 369, 376, 383, 413, 528, 550, 595, 626, 626, 631, 662, 690, 969, 973, 1016, 1025, 1047, 1077, 1137, 1140], "ζ = 1/4*": [22, 24, 47, 91, 99, 129, 150, 158, 176, 182, 221, 248, 279, 313, 334, 354, 371, 381, 382, 409, 531, 547, 599, 619, 629, 631, 667, 686, 970, 973, 1016, 1023, 1053, 1074, 1137, 1140], "ζ = 1/2": [35, 35, 78, 78, 103, 103, 163, 163, 173, 173, 230, 230, 307, 307, 336, 336, 376, 376, 397, 397, 539, 539, 609, 609, 630, 630, 677, 677, 972, 972, 1018, 1018, 1064, 1064, 1138, 1138]}}, "density_of_states": {"bin_width_cm-1": 100, "percent_of_modes": [10, 17, 10, 16, 2, 6, 17, 0, 0, 6, 11, 6]}, "mean_frequency_cm-1": 493, "mean_frequency_by_element_cm-1": {"Pd": 184, "S": 663, "O": 528}, "debye_temperature_of_the_mean_frequency_K": 946, "widest_gap_cm-1": 263, "branch_groups": [{"branches": 20, "range_cm-1": [0, 421], "kinetic_energy_percent": {"O": 60, "Pd": 29, "S": 11}}, {"branches": 2, "range_cm-1": [524, 557], "kinetic_energy_percent": {"O": 87, "S": 12}}, {"branches": 4, "range_cm-1": [595, 650], "kinetic_energy_percent": {"O": 81, "S": 16}}, {"branches": 2, "range_cm-1": [662, 704], "kinetic_energy_percent": {"O": 79, "S": 18}}, {"branches": 2, "range_cm-1": [967, 973], "kinetic_energy_percent": {"O": 99}}, {"branches": 4, "range_cm-1": [1016, 1077], "kinetic_energy_percent": {"O": 58, "S": 42}}, {"branches": 2, "range_cm-1": [1101, 1160], "kinetic_energy_percent": {"O": 58, "S": 42}}], "zero_point_energy_meV_per_atom": 91.7, "vibrational_free_energy_meV_per_atom": {"50 K": 91, "100 K": 90, "200 K": 81, "298 K": 65, "600 K": -12, "1000 K": -165}, "vibrational_entropy_J_per_K_mol_atoms": {"50 K": 1.9, "100 K": 5.3, "200 K": 11.9, "298 K": 17.6, "600 K": 30.9, "1000 K": 42.4}, "isochoric_heat_capacity_J_per_K_mol_atoms": {"50 K": 3.1, "100 K": 7.0, "200 K": 12.5, "298 K": 16.1, "600 K": 21.4, "1000 K": 23.5}, "isochoric_specific_heat_at_298_K_J_per_g_K": 0.476, "mean_on_site_force_constant_N_per_m": {"Pd": 325, "S": 1115, "O": 364}, "rms_displacement_along_one_axis_at_298_K_Å": null, "rms_displacement_along_one_axis_at_0_K_Å": null, "rms_displacement_by_axis_at_298_K_Å": null}, "ground_state": {"method": "r²SCAN", "program": "dft", "energy_above_hull_meV_per_atom": 9, "magnetic_order": "none"}, "notes_on_the_results": {"notes": ["No mode is imaginary at the wavevectors that were calculated. Between them the interpolation dips to 10i cm⁻¹ in a few modes, which is probably its own error. Calculated directly at q = (1/4, 1/4, 0), where it gave 10i, the lowest mode is 14 cm⁻¹.", "The zone's boundary is listed only where a wave doubles the cell. The softest mode there has 47% of its kinetic energy on O, 32% on Pd and 21% on S. O moves furthest.", "The displacements are unsettled and may be far off, and the sums at 50 to 200 K are less sure than the rest, since they rest on the longest waves, which the interpolation makes too soft.", "A mode at Γ or on the zone's boundary is too soft, beside the calculation's noise, to be sure of its frequency or that it's real.", "The dispersion's lines are in the reciprocal axes of the conventional cell, and run from Γ up to the wave that doubles the primitive cell. A point with * is interpolated, which is least sure for the lowest branches, and can make a real mode imaginary. At ζ = 0 the longitudinal modes have their shift for that direction. Here the interpolation may well make the lowest modes too soft.", "The remaining notes are on the crystal's structure and ground state.", "The crystal lies 9 meV per atom above another structure of this formula, one from OQMD in space group P4_2/m."]}, "run_times": {"this_property": ["r²SCAN single point, 23 runs (12 atoms, 144 k-points): 14 to 28 s each on 4 vCPUs (AMD EPYC), summing to 8.9 min.", "r²SCAN single point, 47 runs (24 atoms, 72 k-points): 12 to 31 s each on 16 vCPUs, summing to 12 min.", "r²SCAN single point, 76 runs: from 12 s (24 atoms, 72 k-points) to 54 s (48 atoms, 36 k-points) on 16 vCPUs, summing to 35 min.", "r²SCAN single point (12 atoms, 160 k-points): 32 s on 4 vCPUs (AMD EPYC).", "r²SCAN DFPT permittivity and Born charges with their ground state (12 atoms, 147 k-points, further k-points of its own for the field's response): 57 s on 4 vCPUs (Intel Xeon 6975P-C).", "phonopy, phonon spectrum and thermal properties from given force constants (12 atoms): 4 s on 4 vCPUs (AMD EPYC).", "phonopy, phonon density of states from given force constants (12 atoms): 2 s on 4 vCPUs (AMD EPYC).", "phonopy, phonon dispersion from given force constants (12 atoms): 2 s on 4 vCPUs (AMD EPYC).", "Together these used 13 vCPU-hours."]}}